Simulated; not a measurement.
{"formula": "FrYbCl3", "space_group": "Pm-3m", "property": "phonon spectrum", "method": {"name": "harmonic phonons by finite displacements in r²SCAN+rVV10", "program": "The DFT code for the forces and phonopy 4.13 for the interpolation, with our own scripts for the force constants and sums", "known_error": "In our tests of r²SCAN on insulators without moments, the highest optical frequency at Γ, without any longitudinal shift, was typically 1.3% from the measured one (91 crystals) and the entropy at 298 K 1.2% (62), with nine in ten within about 6 and 4%, but one soft polar mode was 30% too low."}, "notes": ["The force constants are from frozen waves at 6 distinct wavevectors, on a superlattice that is at least 18 Å across.", "The LO–TO splitting is from Born charges and ε∞ found by perturbation theory with r²SCAN.", "The optical frequencies at Γ are without the shift of the longitudinal modes.", "The sums over the modes are given whether or not the crystal survives to each temperature, and leave out anharmonicity and thermal expansion.", "An instability between the calculated wavevectors could be missed, as could a weak one to a uniform strain.", "The Debye temperature is that of a Debye spectrum with the same mean frequency, and can lie far from the usual one, which rests on the sound waves.", "The dispersion's lines are in the reciprocal axes of the conventional cell, and run from Γ up to the wave that doubles the primitive cell. A point with * is interpolated, which is least sure for the lowest branches, and can make a real mode imaginary. At ζ = 0 the longitudinal modes have their shift for that direction.", "The vibrations are calculated without spin–orbit coupling, which can shift them with such heavy atoms.", "The remaining notes are on the crystal's structure and ground state.", "Nearly all the compounds of Fr from which the hull is built are copies of like elements' compounds, so a missing competing phase is likelier than usual.", "r²SCAN binds trivalent Yb too weakly, by about 0.6 eV for each Yb atom beyond its usual error, and divalent YbCl₂ by 0.4, in our tests against measurement.", "r²SCAN puts ytterbium's filled 4f states too high, so the real gap may be much wider than r²SCAN's.", "The ground state's two gaps alone don't show whether spin–orbit coupling has inverted the bands.", "With spin–orbit coupling a gap in r²SCAN+rVV10 is usually too narrow, unless the bands are inverted, so it needn't be nearer the real one than the gap without."], "structure": {"cell": {"a": 5.383}, "sites": [["Fr", "1a", 0, 0, 0], ["Yb", "1b", 0.5, 0.5, 0.5], ["Cl", "3c", 0, 0.5, 0.5]], "relaxed_in": "r²SCAN+rVV10", "starting_structure": "a guess, made by putting other elements into another crystal's structure, with its cell estimated from like compounds, by learned potentials and a fit to DFT's volumes"}, "values": {"has_imaginary_modes": false, "highest_frequency_cm-1": 281, "optical_frequencies_at_gamma_cm-1": [46, 46, 46, 78, 78, 78, 86, 86, 86, 244, 244, 244], "highest_longitudinal_frequency_at_gamma_cm-1": 267, "frequencies_at_zone_boundary_cm-1": {"X": [34, 34, 40, 40, 48, 84, 85, 85, 90, 90, 95, 128, 243, 243, 264], "M": [36, 39, 39, 40, 48, 86, 86, 92, 92, 113, 113, 128, 237, 243, 274], "R": [36, 36, 36, 38, 38, 38, 110, 110, 110, 119, 119, 119, 236, 236, 281]}, "dispersion_cm-1": {"(ζ, 0, 0)": {"ζ = 0": [0, 0, 0, 46, 46, 48, 78, 78, 78, 86, 86, 121, 244, 244, 267], "ζ = 1/8*": [12, 12, 25, 46, 46, 55, 79, 80, 80, 87, 87, 121, 244, 244, 267], "ζ = 1/4*": [22, 22, 39, 44, 44, 75, 81, 82, 82, 88, 88, 122, 244, 244, 267], "ζ = 3/8*": [30, 30, 42, 42, 45, 83, 84, 84, 89, 89, 90, 125, 243, 243, 265], "ζ = 1/2": [34, 34, 40, 40, 48, 84, 85, 85, 90, 90, 95, 128, 243, 243, 264]}, "(ζ, ζ, 0)": {"ζ = 0": [0, 0, 0, 46, 46, 48, 78, 78, 78, 86, 86, 121, 244, 244, 267], "ζ = 1/8*": [16, 22, 30, 45, 54, 54, 76, 81, 83, 87, 88, 122, 243, 244, 268], "ζ = 1/4": [29, 33, 40, 45, 64, 75, 75, 86, 89, 93, 94, 124, 241, 243, 271], "ζ = 3/8*": [35, 37, 40, 46, 50, 84, 86, 90, 91, 106, 107, 127, 238, 243, 273], "ζ = 1/2": [36, 39, 39, 40, 48, 86, 86, 92, 92, 113, 113, 128, 237, 243, 274]}, "(ζ, ζ, ζ)": {"ζ = 0": [0, 0, 0, 46, 46, 48, 78, 78, 78, 86, 86, 121, 244, 244, 267], "ζ = 1/8*": [24, 24, 34, 54, 54, 54, 74, 81, 81, 90, 90, 122, 243, 243, 269], "ζ = 1/4*": [35, 35, 40, 62, 64, 64, 82, 87, 87, 105, 105, 123, 241, 241, 275], "ζ = 3/8*": [38, 38, 39, 46, 49, 49, 103, 103, 103, 115, 115, 121, 238, 238, 280], "ζ = 1/2": [36, 36, 36, 38, 38, 38, 110, 110, 110, 119, 119, 119, 236, 236, 281]}}, "density_of_states": {"bin_width_cm-1": 20, "percent_of_modes": [0, 17, 14, 12, 19, 12, 7, 0, 0, 0, 0, 4, 9, 6, 0]}, "mean_frequency_cm-1": 109, "mean_frequency_by_element_cm-1": {"Fr": 38, "Yb": 91, "Cl": 138}, "debye_temperature_of_the_mean_frequency_K": 209, "widest_gap_cm-1": 108, "branch_groups": [{"branches": 12, "range_cm-1": [0, 128], "kinetic_energy_percent": {"Cl": 51, "Fr": 25, "Yb": 24}}, {"branches": 2, "range_cm-1": [236, 244], "kinetic_energy_percent": {"Cl": 93}}, {"branches": 1, "range_cm-1": [264, 281], "kinetic_energy_percent": {"Cl": 96}}], "zero_point_energy_meV_per_atom": 20.2, "vibrational_free_energy_meV_per_atom": {"50 K": 18, "100 K": 9, "200 K": -23, "298 K": -66, "600 K": -243, "1000 K": -538}, "vibrational_entropy_J_per_K_mol_atoms": {"50 K": 10.7, "100 K": 22.6, "200 K": 37.7, "298 K": 47.1, "600 K": 64.3, "1000 K": 76.9}, "isochoric_heat_capacity_J_per_K_mol_atoms": {"50 K": 14.0, "100 K": 19.9, "200 K": 23.3, "298 K": 24.1, "600 K": 24.7, "1000 K": 24.9}, "isochoric_specific_heat_at_298_K_J_per_g_K": 0.24, "mean_on_site_force_constant_N_per_m": {"Fr": 21, "Yb": 107, "Cl": 53}, "rms_displacement_along_one_axis_at_298_K_Å": {"Fr": 0.158, "Yb": 0.102, "Cl": 0.167}, "rms_displacement_along_one_axis_at_0_K_Å": {"Fr": 0.045, "Yb": 0.037, "Cl": 0.069}}, "ground_state": {"method": "r²SCAN+rVV10", "program": "dft", "energy_above_hull_meV_per_atom": 0, "magnetic_order": "none"}, "notes_on_the_results": {"notes": ["The zone's boundary is listed only where a wave doubles the cell. The softest mode there has 99% of its kinetic energy on Fr, and moves the atoms mostly across the wavevector. Fr moves furthest.", "The remaining notes are on the crystal's structure and ground state.", "The crystal's relaxation began in space group I4/mcm with 10 atoms in the primitive cell, and ended within 0.03 Å of the higher symmetry of space group Pm-3m."]}, "run_times": {"this_property": ["r²SCAN+rVV10 single point (5 atoms, 8×8×8 k-mesh): 14 s on 4 vCPUs (AMD EPYC).", "r²SCAN+rVV10 single point, 15 runs: from 39 s (5 atoms, 8×8×8 k-mesh) to 4.7 min (20 atoms, 128 k-points) on 16 vCPUs, summing to 36 min.", "r²SCAN DFPT permittivity and Born charges with their ground state (5 atoms, 128 k-points, 128-point k-mesh for the field's response in a reduced basis, 768-point k-mesh for the sum of the electric susceptibility): 46 s on 4 vCPUs (AMD EPYC).", "phonopy, phonon spectrum and thermal properties from given force constants (5 atoms): 2 s on 4 vCPUs (AMD EPYC).", "phonopy, phonon density of states from given force constants (5 atoms): 3 s on 4 vCPUs (AMD EPYC).", "phonopy, phonon dispersion from given force constants (5 atoms): 2 s on 4 vCPUs (AMD EPYC).", "Together these used 9.6 vCPU-hours."]}}